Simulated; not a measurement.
{"formula": "BaY2In2", "space_group": "P4/mbm", "property": "relaxed structure and formation energy", "method": {"name": "r²SCAN", "program": "dft", "known_error": "On alloys and other crystals with few anions or none in our tests, it missed measured formation enthalpies by 0.05 eV per atom and volumes by 1.5% on average. Its competing phases and elements may have used any of our builds. Put on one zero, their energies agreed within 0.13 meV per atom in nine of ten, but about one magnetic run in fifty ended in another state."}, "notes": ["A learned potential took the relaxation's first steps, and DFT finished it. No distortion of lower symmetry was looked for, except any that an order of spins or orbitals brings, so the crystal may be unstable against one.", "The hull is built from a list of measured and predicted phases of these elements, in the same method. Most of those were relaxed by a learned potential and then loosely by DFT, which in a few left the potential's cell as it was.", "In our tests the cohesive energies of 22 transition metals missed by 0.4 eV per atom on average, and a compound carries its elements' errors in proportion.", "The states at the Fermi level are averaged over about 0.1 eV.", "Our list of phases has no other structure of this formula, so none was compared."], "caution": "Some of these results are doubtful; see the notes after them.", "structure": {"cell": {"a": 9.447, "c": 3.469}, "sites": [["Ba", "2a", 0, 0, 0], ["Y", "4g", 0.1253, 0.6253, 0], ["In", "4h", 0.3284, 0.8284, 0.5]], "relaxed_in": "r²SCAN", "before_relaxation": {"source": "a calculated one from the Alexandria database", "space_group": "P4/mbm", "cell": {"a": 9.455, "c": 3.508}, "sites": [["Ba", "2a", 0, 0, 0], ["Y", "4g", 0.1257, 0.6257, 0], ["In", "4h", 0.3283, 0.8283, 0.5]]}}, "values": {"formation_energy_eV_per_atom": -0.471, "energy_above_hull_meV_per_atom": 89, "cohesive_energy_eV_per_atom": 3.49, "band_gap_eV": 0.0, "states_at_fermi_level_per_eV_per_atom": 0.78, "unenhanced_sommerfeld_coefficient_mJ_per_K2_per_mol_of_atoms": 1.83, "density_g_per_cm3": 5.84, "volume_Å3_per_atom": 30.96, "magnetic_order": "ferromagnetic", "kind_of_order_is_decided_in_this_method": false, "net_moment_μB_per_formula_unit": 0.56, "dimensions_of_bonding": 3, "is_polar": false, "nearest_neighbours_Å": {"Y–In": 3.22, "Ba–Ba": 3.47}, "neighbours": {"Ba": "2 Ba at 3.47 Å, 4 Y at 3.73 Å and 8 In at 3.91 Å", "Y": "6 In (2 at 3.22 and 4 at 3.33 Å), 3 Y (1 at 3.35 and 2 at 3.47 Å) and 2 Ba at 3.73 Å", "In": "6 Y (2 at 3.22 and 4 at 3.33 Å), 2 In at 3.47 Å and 4 Ba at 3.91 Å"}, "lowest_mixture_of_other_formulas": [{"formula": "Y3In2", "space_group": "I4/mcm", "share_of_atoms": 0.667, "formation_energy_eV_per_atom": -0.592, "structure_is_by_analogy": true}, {"formula": "BaIn", "space_group": "Cmcm", "share_of_atoms": 0.18, "formation_energy_eV_per_atom": -0.579, "structure_is_from": "the Materials Project"}, {"formula": "Ba28In11", "space_group": "Imm2", "share_of_atoms": 0.153, "formation_energy_eV_per_atom": -0.395, "structure_is_by_analogy": true}], "energy_above_that_mixture_meV_per_atom": 89}, "notes_on_the_results": {"notes": ["The formation energy is relative to bcc Ba, hcp Y (ferromagnetic in r²SCAN, unlike the real metal; the moments lower that metal by about 40 meV per Y atom) and tetragonal In.", "The magnetic order is undecided, since a rougher run with opposed spins, which are slight within the atomic spheres, ended near or below parallel spins and wasn't followed up. DFT often gives a metal weak moments that the real one lacks, so this one's may not be real."]}, "run_times": {"relaxation_and_ground_state": ["The learned potential PET-MAD, first guess at the structure, which DFT may not use (10 atoms): 15 s on 4 vCPUs (AMD EPYC).", "r²SCAN single point, 8 runs (10 atoms): from 9 s (108 k-points, light settings) to 52 s (108 k-points, spin-polarised, light settings) on 4 vCPUs, summing to 3.6 min.", "r²SCAN single point, 4 runs (spin-polarised): from 7 s (20 atoms, 81 k-points, light settings) to 21 s (20 atoms, 54 k-points, light settings) on 16 vCPUs, summing to 64 s.", "r²SCAN relaxation, 2 runs (10 atoms): 14 s (288 k-points, 4 steps) and 16 s (112 k-points, spin-polarised, 5 steps) on 16 vCPUs (Intel Xeon).", "r²SCAN single point with band energies (10 atoms, 288 k-points, bands at 102 k-points, spin-polarised): 49 s on 16 vCPUs (Intel Xeon).", "Together these used 54 vCPU-minutes."]}}